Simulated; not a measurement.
{"material": "amorphous SiO₂/largely crystalline HfO₂ with an oxide layer of Ba, at 3.6×10¹⁴ cations/cm²", "family": "thinner and thicker dipole layers between amorphous silica and largely crystalline hafnia", "design": {"dopant": "Ba", "codopant": null, "share": 50, "cations": 4}, "added_cations_1e14_per_cm2": {"Ba": 3.63}, "method": "Learned potentials made this structure. NEP89 quenched the two films, and PET-MAD relaxed them, and then, with every mass set to 25 u, melted the middle of the stack at 5000 K, held it at 3200 K for 4.5 ps, cooled it to 1400 K in 9 ps and then to 100 K, and relaxed it. r²SCAN at 500 eV (PAW, Γ point, dipole correction) then relaxed it for up to 12 steps, towards 0.12 eV/Å. Atoms tagged 0 stayed where the potentials put them, and those tagged 2 moved as one body. The undoped stacks' and crystalline oxides' values were calculated beforehand in the DFT code, with the same PAW files. A threshold shift is the vacuum step of a blank, which is the same stack with a layer of HfO₂, less this stack's. The blank's layer has as many cations as this one. What HSE06 adds to the blank is taken from a blank with eight. No cell was tested for whether bonds still join the silica to the hafnia.", "check_against_measurements": "At this dose the method failed its check. With La, Al and Y, mean shifts from the blank were 0.165 V off, where predicting no shift gives 0.166, though the three came out in the measured order. From the stack with no layer, which wasn't the check's zero, they were 0.05 V off. The measured values were interpolated or scaled from other doses, and the other elements and quantities are unchecked at this one. No measured shift was compared for Ba.", "limits": "There is no silicon channel, gate metal or fixed charge, and the layer was put at the interface by hand. The potentials have no explicit long-range electrostatics. PET-MAD's energies favour large dipoles more than r²SCAN's do, so it probably exaggerates differences between layers. The slab's free faces can set its gap. The melt's height is fixed by an assumed volume for each oxide, which the added thickness mostly repeats.", "note": "This is one small glass. Its step scatters from glass to glass by 0.6 to 1.2 V, depending on the layer, so only the mean of many is a prediction. A state's shares are as the DFT code divides it among the atoms, and another division would give other shares.", "zero_of_the_shifts": "The blank only adds HfO₂ to HfO₂, which should shift nothing, yet its vacuum step lies 0.21 ± 0.05 V from that of the stack with no layer, for an unknown cause. So the zero of these shifts is unsure by about that much, and those from the blank were mostly more negative than the measured ones.", "threshold_shift_of_all_cells_V": {"mean": -0.871, "standard_error": 0.087, "cells": 127, "mean_from_the_stack_with_no_layer": -0.658}, "r2SCAN": {"vacuum_step_hafnia_less_silica_eV": 0.48, "slab_gap_eV": 3.484, "highest_filled_state_shares": {"O": 0.94, "Si": 0.0, "Hf": 0.04, "Ba": 0.02}, "lowest_empty_state_shares": {"O": 0.74, "Si": 0.23, "Hf": 0.01, "Ba": 0.02}, "threshold_shift_V": -1.855, "largest_force_left_eV_per_angstrom": 0.111, "dopants": {"Ba": {"effective_coordination_number": 4.95, "oxygen_bond_angstrom": 2.675, "share_of_its_oxygens_on_Si": 0.33, "share_of_its_oxygens_on_Hf": 0.67}}, "Si_O_Si_bridges": 47, "oxygens_on_one_Si": 2, "O_O_bonds": 0}, "structure_from_the_learned_potentials": {"cell_angstrom": [10.5, 10.5, 28.0], "elements": "O O O O Si O O Si O O O Si O O Si O O Si O O O O O O O O O O Si O Si O Si O O Si O Si O O O O Si O Si O O Si O O Si Si Si O O Si O O O O O Si Si O Si Si O Si Si Si O O O O O O O O O O Hf Hf Hf Hf Hf O Hf O O Hf Hf O O O O O O O O Hf O O O Hf Hf O Hf O O Hf Hf O Hf O O Hf O O O O O O Hf O O Hf Hf Hf O O Hf Hf Hf O Hf O O O O O O O O O Ba Ba O Ba O O Ba O", "tags": "01000010101100001000110010110110011101110110101010101000111111100011011021212121222121112212122222112212122111122221211112211211211122221111122111111111", "positions_angstrom": [[1.927, 1.31, 7.576], [8.344, 8.597, 12.273], [3.949, 4.829, 5.805], [0.362, 1.265, 5.455], [1.901, 1.433, 5.943], [4.692, 8.739, 5.321], [6.697, 6.333, 12.149], [2.369, 4.428, 5.935], [1.275, 1.454, 11.987], [0.579, 6.617, 7.379], [0.69, 6.571, 11.737], [5.263, 5.679, 12.643], [9.398, 4.539, 7.156], [5.057, 4.369, 8.006], [8.849, 8.543, 6.001], [2.846, 0.21, 5.429], [0.864, 9.243, 11.981], [0.757, 1.27, 8.692], [10.086, 7.746, 5.279], [2.122, 8.178, 5.8], [9.372, 0.499, 11.683], [8.885, 5.269, 11.446], [7.41, 8.107, 5.368], [7.438, 3.297, 8.381], [5.368, 2.751, 10.016], [5.612, 6.641, 6.614], [4.874, 7.899, 9.472], [2.469, 7.966, 10.403], [5.364, 5.053, 6.575], [0.604, 3.978, 11.833], [4.525, 2.888, 11.384], [6.166, 9.104, 7.439], [8.04, 3.655, 6.904], [2.989, 3.282, 11.079], [0.139, 5.178, 9.499], [8.883, 8.255, 9.173], [9.86, 1.13, 7.888], [0.431, 0.181, 11.381], [4.514, 1.341, 11.919], [0.85, 2.598, 9.622], [2.357, 2.89, 5.381], [8.25, 9.62, 9.769], [7.566, 5.978, 10.834], [6.804, 4.389, 6.094], [1.459, 2.829, 11.096], [1.598, 4.3, 7.39], [4.487, 9.164, 11.735], [5.981, 8.136, 6.131], [6.763, 0.177, 11.696], [1.528, 5.65, 5.18], [5.22, 0.036, 11.211], [9.491, 1.085, 6.301], [6.108, 3.838, 9.101], [8.904, 10.156, 5.849], [3.611, 9.394, 7.627], [0.962, 7.053, 5.861], [5.13, 4.048, 12.344], [10.387, 8.07, 9.758], [7.969, 7.048, 9.725], [0.847, 0.096, 9.802], [6.553, 5.011, 10.073], [8.166, 9.876, 11.394], [4.015, 7.852, 10.855], [8.875, 8.168, 7.575], [4.966, 9.235, 8.518], [0.256, 5.11, 7.894], [4.145, 6.484, 11.716], [10.448, 5.269, 11.1], [3.306, 9.262, 6.027], [0.96, 7.973, 10.95], [5.118, 10.471, 9.576], [8.444, 2.309, 6.081], [2.532, 6.598, 22.758], [2.514, 0.243, 19.217], [2.528, 1.349, 22.761], [6.267, 9.437, 15.353], [6.03, 9.039, 22.816], [2.488, 4.242, 15.37], [4.277, 1.389, 20.806], [6.201, 7.896, 18.343], [9.53, 5.227, 21.286], [4.28, 2.642, 22.391], [0.781, 7.891, 22.388], [9.501, 4.024, 17.023], [7.779, 7.892, 22.388], [9.342, 9.721, 15.29], [0.724, 6.809, 18.575], [9.618, 0.234, 19.105], [7.779, 1.391, 20.806], [0.78, 2.641, 22.389], [0.764, 1.679, 18.708], [2.53, 9.039, 22.82], [0.866, 2.997, 17.153], [0.782, 4.113, 21.0], [0.776, 1.39, 20.804], [2.53, 3.79, 22.818], [9.529, 6.596, 22.758], [7.777, 6.641, 20.804], [6.028, 2.777, 19.067], [2.518, 9.466, 17.659], [6.028, 6.598, 22.758], [9.53, 3.787, 22.812], [2.514, 7.998, 19.035], [2.532, 10.477, 21.291], [9.756, 9.635, 17.157], [6.03, 1.349, 22.761], [6.03, 5.228, 21.287], [4.315, 5.53, 17.171], [9.265, 7.924, 18.177], [7.819, 6.643, 18.694], [4.275, 1.644, 18.71], [7.78, 9.364, 21.0], [6.03, 10.478, 21.291], [9.53, 9.036, 22.812], [6.03, 3.789, 22.815], [7.731, 1.536, 18.668], [4.278, 6.639, 20.801], [0.964, 8.293, 17.03], [4.045, 8.245, 17.018], [9.548, 5.548, 19.186], [6.012, 5.469, 19.166], [4.28, 4.112, 21.001], [4.28, 7.89, 22.388], [7.757, 0.048, 17.29], [2.554, 2.741, 18.94], [7.78, 2.642, 22.389], [5.8, 9.561, 17.209], [5.988, 4.13, 17.571], [4.28, 9.362, 21.002], [2.498, 5.516, 19.055], [2.567, 4.179, 17.365], [4.264, 6.879, 18.63], [9.532, 10.477, 21.289], [0.784, 9.364, 21.002], [2.53, 5.227, 21.288], [7.779, 4.114, 20.999], [5.947, 0.227, 19.117], [4.134, 0.284, 17.168], [4.354, 3.003, 17.142], [7.748, 5.418, 17.084], [0.67, 5.508, 17.088], [9.53, 1.345, 22.761], [0.779, 6.638, 20.804], [0.951, 0.362, 17.119], [1.204, 2.235, 14.768], [7.658, 7.57, 14.457], [9.429, 2.736, 18.662], [2.852, 6.606, 14.951], [5.166, 6.053, 14.162], [7.459, 2.813, 16.987], [7.723, 1.122, 14.804], [9.482, 3.289, 15.25]]}, "structure_after_r2SCAN": {"cell_angstrom": [10.5, 10.5, 28.0], "elements": "O O O O Si O O Si O O O Si O O Si O O Si O O O O O O O O O O Si O Si O Si O O Si O Si O O O O Si O Si O O Si O O Si Si Si O O Si O O O O O Si Si O Si Si O Si Si Si O O O O O O O O O O Hf Hf Hf Hf Hf O Hf O O Hf Hf O O O O O O O O Hf O O O Hf Hf O Hf O O Hf Hf O Hf O O Hf O O O O O O Hf O O Hf Hf Hf O O Hf Hf Hf O Hf O O O O O O O O O Ba Ba O Ba O O Ba O", "tags": "01000010101100001000110010110110011101110110101010101000111111100011011021212121222121112212122222112212122111122221211112211211211122221111122111111111", "positions_angstrom": [[1.927, 1.31, 7.576], [8.29, 8.412, 12.173], [3.949, 4.829, 5.805], [0.362, 1.265, 5.455], [1.901, 1.433, 5.943], [4.692, 8.739, 5.321], [6.563, 6.273, 12.221], [2.369, 4.428, 5.935], [1.201, 1.446, 11.985], [0.579, 6.617, 7.379], [0.697, 6.565, 11.696], [5.099, 5.603, 12.616], [9.398, 4.539, 7.156], [5.057, 4.369, 8.006], [8.849, 8.543, 6.001], [2.846, 0.21, 5.429], [0.899, 9.206, 11.947], [0.757, 1.27, 8.692], [10.086, 7.746, 5.279], [2.122, 8.178, 5.8], [9.351, 0.382, 11.658], [8.852, 5.299, 11.464], [7.41, 8.107, 5.368], [7.438, 3.297, 8.381], [5.351, 2.719, 9.979], [5.612, 6.641, 6.614], [4.862, 7.863, 9.403], [2.43, 7.931, 10.291], [5.364, 5.053, 6.575], [0.552, 3.968, 11.791], [4.48, 2.821, 11.328], [6.166, 9.104, 7.439], [8.04, 3.655, 6.904], [2.951, 3.209, 11.009], [0.108, 5.18, 9.488], [8.802, 8.227, 9.182], [9.86, 1.13, 7.888], [0.417, 0.145, 11.371], [4.509, 1.284, 11.898], [0.805, 2.599, 9.607], [2.357, 2.89, 5.381], [8.163, 9.588, 9.766], [7.501, 6.006, 10.918], [6.804, 4.389, 6.094], [1.414, 2.801, 11.089], [1.598, 4.3, 7.39], [4.436, 9.056, 11.686], [5.981, 8.136, 6.131], [6.715, 0.048, 11.753], [1.528, 5.65, 5.18], [5.19, -0.056, 11.227], [9.491, 1.085, 6.301], [6.11, 3.84, 9.115], [8.904, 10.156, 5.849], [3.611, 9.394, 7.627], [0.962, 7.053, 5.861], [5.057, 3.951, 12.342], [10.321, 8.063, 9.743], [7.892, 7.003, 9.711], [0.862, 0.086, 9.791], [6.545, 4.97, 10.134], [8.134, 9.771, 11.419], [3.969, 7.769, 10.755], [8.875, 8.168, 7.575], [4.966, 9.235, 8.518], [0.256, 5.11, 7.894], [4.08, 6.363, 11.535], [10.404, 5.283, 11.091], [3.306, 9.262, 6.027], [0.935, 7.955, 10.885], [5.107, 10.444, 9.591], [8.444, 2.309, 6.081], [1.154, 7.284, 22.352], [1.159, 0.924, 18.797], [1.15, 2.035, 22.354], [5.039, 9.742, 15.021], [4.652, 9.724, 22.41], [1.187, 4.956, 14.943], [2.899, 2.074, 20.4], [4.775, 8.563, 18.032], [8.152, 5.913, 20.88], [2.902, 3.328, 21.984], [-0.597, 8.576, 21.982], [8.126, 4.664, 16.616], [6.401, 8.577, 21.982], [8.078, 10.493, 14.883], [-0.644, 7.435, 18.156], [8.246, 0.895, 18.682], [6.401, 2.077, 20.399], [-0.598, 3.326, 21.983], [-0.572, 2.358, 18.302], [1.152, 9.725, 22.414], [-0.488, 3.671, 16.733], [-0.597, 4.798, 20.594], [-0.602, 2.076, 20.398], [1.152, 4.476, 22.412], [8.15, 7.281, 22.352], [6.399, 7.327, 20.397], [4.654, 3.446, 18.642], [1.157, 10.113, 17.261], [4.65, 7.284, 22.352], [8.152, 4.472, 22.405], [1.18, 8.683, 18.654], [1.154, 11.163, 20.885], [8.386, 10.349, 16.782], [4.652, 2.035, 22.354], [4.652, 5.913, 20.881], [2.988, 6.189, 16.756], [7.694, 8.578, 17.504], [6.418, 7.294, 18.301], [2.916, 2.293, 18.289], [6.401, 10.05, 20.594], [4.652, 11.164, 20.884], [8.152, 9.721, 22.405], [4.652, 4.475, 22.409], [6.347, 2.203, 18.271], [2.9, 7.325, 20.395], [-0.467, 8.987, 16.753], [2.666, 8.863, 16.589], [8.171, 6.282, 18.794], [4.635, 6.119, 18.744], [2.902, 4.798, 20.595], [2.901, 8.575, 21.982], [6.364, 0.731, 16.865], [1.204, 3.426, 18.515], [6.402, 3.328, 21.983], [4.462, 10.149, 16.807], [4.633, 4.782, 17.139], [2.902, 10.048, 20.595], [1.091, 6.205, 18.581], [1.207, 4.852, 16.92], [2.887, 7.549, 18.24], [8.153, 11.163, 20.882], [-0.594, 10.049, 20.596], [1.152, 5.913, 20.882], [6.401, 4.8, 20.593], [4.585, 0.893, 18.711], [2.811, 0.91, 16.736], [2.987, 3.656, 16.711], [6.402, 6.06, 16.69], [-0.806, 6.165, 16.662], [8.152, 2.031, 22.355], [-0.599, 7.324, 20.398], [-0.377, 1.051, 16.704], [-0.174, 2.838, 14.414], [6.909, 8.059, 14.461], [8.071, 3.393, 18.252], [2.373, 7.088, 14.437], [4.724, 5.996, 14.084], [6.101, 3.459, 16.58], [6.342, 1.8, 14.473], [8.118, 3.896, 14.843]]}, "run_times": ["melt and quench of 2 cells with the learned potential PET-MAD, 64 runs (152 atoms): 2,449 to 5,325 s each on 4 vCPUs (AMD EPYC, Intel Xeon).", "r²SCAN relaxation, 127 runs (152 atoms): 85 to 1,193 s each on 16 vCPUs (AMD EPYC, Intel Xeon).", "HSE06 single point, 4 runs (152 atoms): 328 to 542 s each on 16 vCPUs (AMD EPYC)."]}